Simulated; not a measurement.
{"formula": "TiPd14Cu", "space_group": "P4/mmm", "property": "plasma frequency and Fermi velocity", "method": {"name": "r²SCAN", "program": "The DFT code and BoltzTraP2 26.3.1", "known_error": "In our tests on 28 metals, its plasma frequencies missed the measured ones by 13% in the median and were mostly too high, most of all in the magnets Fe and FeSn, at 1.7 and 2.6 times the measured."}, "notes": ["BoltzTraP2 interpolated the bands from 10500 irreducible k-points. The sums over the Fermi surface are at 300 K, without spin–orbit coupling. The plasma frequency is Drude's, unscreened. All electrons are taken to have one mean free path λ, which isn't calculated. Correlations that make electrons heavier are left out."], "structure": {"cell": {"a": 5.515, "c": 7.736}, "sites": [["Ti", "1a", 0, 0, 0], ["Pd", "1b", 0, 0, 0.5], ["Pd", "1d", 0.5, 0.5, 0.5], ["Pd", "2e", 0, 0.5, 0.5], ["Pd", "2f", 0, 0.5, 0], ["Pd", "8r", 0.2487, 0.2487, 0.2421], ["Cu", "1c", 0.5, 0.5, 0]], "relaxed_in": "r²SCAN", "starting_structure": "a calculated one from the Alexandria database"}, "values": {"plasma_frequency_eV": 4.48, "rms_fermi_velocity_1e5_m_per_s": 3.51, "resistivity_times_mean_free_path_1e-16_ohm_m2": 10.3, "lowest_plasma_frequency_eV": 3.9, "highest_plasma_frequency_eV": 4.75, "resistivity_times_mean_free_path_along_best_axis_1e-16_ohm_m2": 9.51, "resistivity_times_mean_free_path_along_worst_axis_1e-16_ohm_m2": 12.2}, "ground_state": {"method": "r²SCAN", "program": "dft", "energy_above_hull_meV_per_atom": 15, "magnetic_order": "none"}, "notes_on_the_results": {"notes": ["The plasma frequency is 4.75 eV in the ab plane and 3.90 along c, with a root mean square of 4.48. On their own k-mesh, these sums have 0.92 states per eV and atom at the Fermi level.", "The resistivity times λ is 9.51 × 10⁻¹⁶ Ω m² in the ab plane and 12.2 along c, with a harmonic mean of 10.3."]}, "run_times": {"this_property": ["r²SCAN single point with band energies, 42 runs (16 atoms, 245 k-points): from 11 s (bands at 100 k-points) to 60 s (bands at 525 k-points) on 16 vCPUs, summing to 21 min.", "BoltzTraP2, band interpolation and Boltzmann transport, 5 runs (16 atoms, 18 bands): from 4 s (40 irreducible k-points) to 30 s (1,443 irreducible k-points) on 4 vCPUs (AMD EPYC), summing to 61 s.", "BoltzTraP2, band interpolation and Boltzmann transport, 2 runs (16 atoms, 18 bands): 80 s (3,825 irreducible k-points) and 9.3 min (10,500 irreducible k-points) on 32 vCPUs (Intel Xeon).", "Together these used 11 vCPU-hours."]}}